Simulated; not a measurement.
{"formula": "Tl2SnS3", "space_group": "C2/m", "property": "large polarons", "method": {"name": "r²SCAN+rVV10, by Fröhlich's model and Feynman's solution of it, from the band masses, the Born charges and the vibrations at Γ, with the response to a field in r²SCAN", "program": "dft", "known_error": "In our tests on six simple semiconductors and halides, the electrons' coupling lay within 20% of the value that follows from measurements in five (listed by Devreese, arXiv:cond-mat/0004497) and was half of it in CuCl (whose measured phonon we took from memory), and holes, edges of d or f bands and compounds of Pb, Bi or Po weren't tested."}, "notes": ["Spin–orbit coupling is left out. Where an edge is made of the levels of Tl or Sn, other than s levels, it can change that carrier's mass severalfold, and the other values change with the mass.", "Masses are in electron masses, at the polar phonons' energy from each band edge, and α is the Fröhlich coupling. The model leaves out short-range forces, which can trap a carrier whatever its α.", "Here k is in the reciprocal vectors of the cell that is given.", "The remaining notes are on the crystal's structure and ground state.", "A real form can lie above another if it is made at high pressure or temperature. DFT can also misrank two forms, as r²SCAN puts rutile above anatase, and hcp Co above bcc.", "Without spin–orbit coupling, a narrow gap in r²SCAN+rVV10 of a compound of Sb, Te, Hg or Tl can be too wide as well as too narrow.", "With spin–orbit coupling a gap in r²SCAN+rVV10 is usually too narrow, so it needn't be nearer the real one than the gap without."], "caution": "Some of these results are doubtful; see the notes after them.", "values": {"electron_frohlich_coupling": null, "electron_polaron_binding_meV": null, "electron_polaron_mass_m_e": null, "hole_frohlich_coupling": null, "hole_polaron_binding_meV": null, "hole_polaron_mass_m_e": null, "mean_longitudinal_polar_phonon_meV": null}, "structure": {"cell": {"a": 22.97, "b": 3.851, "c": 7.376, "beta": 93.69}, "sites": [["Tl", "4i", 0.0076, 0, 0.2535], ["Tl", "4i", 0.1614, 0, 0.7854], ["Sn", "4i", 0.3496, 0, 0.7224], ["S", "4i", 0.2172, 0, 0.2815], ["S", "4i", 0.4099, 0, 0.4742], ["S", "4i", 0.4139, 0, 0.9874]], "relaxed_in": "r²SCAN+rVV10", "starting_structure": "a measured one from the Crystallography Open Database"}, "ground_state": {"method": "r²SCAN+rVV10", "program": "dft", "energy_above_hull_meV_per_atom": 18, "magnetic_order": "none"}, "notes_on_the_results": {"notes": ["A polar vibration is so soft that the coupling depends on small errors in the forces. The lowest polar one lies at 9 cm⁻¹, and its kinetic energy is 78% Tl and 13% Sn. Adding (2.5 meV)² to the square of each vibration's energy changes the coupling by more than our limit of 8%.", "ε∞ is 7.57 and ε₀ is too large to be sure of, and 1/ε∞ − 1/ε₀, as a mean over directions, is 0.111. The longitudinal polar modes that screen most lie between 2 and 44 meV. One mean stands for them only roughly. Of all this, only ε∞ counts as a value.", "Electrons, at the zone-boundary point k = (0.5, 0.5, 0): the conductivity mass is 0.33, and α uses ⟨√m⟩² = 0.38. Summed over the polar modes, α is 2.68, and with a mean phonon of 12 meV the length √(ħ/2mω) is 29.2 Å. The polaron is bound by 32.5 meV, and its mass is 0.64. With the band's anisotropy, the coupling is taken to add to the polaron's mass as α = 3.17 would in a round band. By direction and band, the masses run from about 0.18 to 1.3 or more, so one mass stands for them only roughly. None of these numbers for the electrons counts as a value, since they rest on that soft vibration, and since in r²SCAN+rVV10 another valley at Γ, or a flat stretch of the band, lies within 0.05 eV of their edge, and the model leaves that out.", "Holes, at Γ: the conductivity mass is 0.31, and α uses ⟨√m⟩² = 0.36. Summed over the polar modes, α is 2.63, and with a mean phonon of 12 meV the length √(ħ/2mω) is 29.9 Å. The polaron is bound by 32.5 meV, and its mass is 0.60. With the band's anisotropy, the coupling is taken to add to the polaron's mass as α = 3.15 would in a round band. By direction and band, the masses run from about 0.15 to 0.85 or more, so one mass stands for them only roughly. None of these numbers for the holes counts as a value, since they rest on that soft vibration.", "The lowest vibration at Γ, at 9 cm⁻¹, is too near zero to tell whether the crystal would distort.", "With so narrow a calculated gap, ε∞ and a light band's mass can be far off, and the polarons' values with them.", "The remaining notes are on the crystal's structure and ground state.", "The crystal lies 18 meV per atom above another structure of this formula, one from our own calculations in space group Pnma."]}, "run_times": {"this_property": ["r²SCAN+rVV10 finite-difference Γ-point phonons with their ground state, 2 runs (12 atoms): 2.2 min (80 k-points) and 5.5 min (320 k-points) on 16 vCPUs (AMD EPYC).", "r²SCAN DFPT permittivity and Born charges with their ground state (12 atoms, 80 k-points, further k-points of its own for the field's response): 91 s on 16 vCPUs (AMD EPYC).", "r²SCAN+rVV10 single point with band energies, 2 runs (12 atoms, 36 k-points): 6 s (bands at 105 k-points) and 13 s (bands at 189 k-points) on 16 vCPUs (AMD EPYC).", "r²SCAN+rVV10 single point with band energies, 2 runs (12 atoms, 36 k-points, bands at 5 k-points): 7 to 8 s each on 4 vCPUs (AMD EPYC).", "Together these used 2.6 vCPU-hours."]}}